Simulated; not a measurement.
{"formula": "C6H3ONCl4", "space_group": "P-1", "property": "spin–orbit splittings at the band edges", "method": {"name": "r²SCAN with spin–orbit coupling", "program": "dft", "known_error": "In our tests on 11 semiconductors with no atom heavier than tellurium, r²SCAN's split-off energies were typically 5% under the measured ones (in Carrier and Wei, arXiv:cond-mat/0403409), while its gaps are usually too narrow, and its spin splittings have had only one test against measurement (Sakano et al., arXiv:1205.3005)."}, "notes": ["The bands, and so the gap, were made self-consistent with spin–orbit coupling, with no atom moved.", "The crystal has an inversion, which with time reversal keeps every level twofold, so no band's spins are split.", "Coordinates of k are in the reciprocal axes of the conventional cell.", "The remaining notes are on the crystal's structure and ground state.", "In a crystal of molecules, the gap in r²SCAN+rVV10 was typically 35 to 45% narrower than by G₀W₀ in our tests."], "values": {"r²SCAN_gap_without_the_coupling_eV": 2.4, "r²SCAN_gap_with_the_coupling_eV": 2.4, "valence_top_at": "zone-boundary point k = (0, 0.5, 0)", "conduction_bottom_at": "zone-boundary point k = (−0.5, 0.5, 0.5)", "valence_spin_splitting_meV": 0, "valence_spin_splitting_coefficient_α_eV_Å": 0, "conduction_spin_splitting_meV": 0, "conduction_spin_splitting_coefficient_α_eV_Å": 0}, "structure": {"cell": {"a": 6.058, "b": 8.427, "c": 9.099, "alpha": 91.36, "beta": 106.98, "gamma": 96.35}, "sites": [["C", "2i", 0.0091, 0.1028, 0.2485], ["C", "2i", 0.091, 0.9561, 0.2845], ["C", "2i", 0.1116, 0.1711, 0.1423], ["C", "2i", 0.2437, 0.9364, 0.1977], ["C", "2i", 0.3899, 0.6652, 0.2773], ["C", "2i", 0.3797, 0.8137, 0.1774], ["H", "2i", 0.0448, 0.8751, 0.3635], ["H", "2i", 0.0927, 0.2832, 0.0883], ["H", "2i", 0.3516, 0.0886, 0.0417], ["O", "2i", 0.4949, 0.8219, 0.0869], ["N", "2i", 0.2509, 0.0695, 0.1134], ["Cl", "2i", 0.1076, 0.5798, 0.277], ["Cl", "2i", 0.1862, 0.8137, 0.6798], ["Cl", "2i", 0.4376, 0.2656, 0.5326], ["Cl", "2i", 0.476, 0.4825, 0.7938]], "relaxed_in": "r²SCAN+rVV10", "starting_structure": "a measured one from the Crystallography Open Database"}, "ground_state": {"method": "r²SCAN+rVV10", "program": "dft", "energy_above_hull_meV_per_atom": 235, "magnetic_order": "none"}, "notes_on_the_results": {"notes": ["Without the coupling, neither edge is a threefold level that lies clear of the other bands, so no split-off energy is given."]}, "run_times": {"this_property": ["r²SCAN single point, 2 runs (30 atoms): 8 s (24 k-points) and 16 s (96 k-points) on 16 vCPUs (Intel Xeon).", "r²SCAN single point with band energies, 2 runs (30 atoms, 24 k-points): 13 s (bands at 105 k-points) and 28 s (bands at 69 k-points) on 16 vCPUs.", "r²SCAN+SOC single point with band energies (30 atoms, 24 k-points, with a search for the band edges over many further k-points): 34 s on 16 vCPUs (Intel Xeon).", "Together these used 26 vCPU-minutes."]}}